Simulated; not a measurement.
{"formula": "NiGa2S4", "space_group": "P-3m1", "property": "electronic permittivity and Born charges", "method": {"name": "HSE06 perturbation theory, with the ions held, on the structure from r²SCAN+rVV10, in its magnetic order and averaged over that order's domains", "program": "dft", "known_error": "In our tests of HSE06 on 15 magnetic insulators, beside four in which it gave no value or didn't finish, the electronic permittivity was typically 6% from the measured one, and no crystal's mean error was much over 10%, except in two compounds of Eu, whose values were 20 and 51% too high, but no tested crystal was made of layers or chains."}, "notes": ["The structure's stability wasn't tested in HSE06.", "The remaining notes are on the crystal's structure and ground state.", "Without a U, the gap in r²SCAN+rVV10 of a compound with moments on an open d shell can be several times too narrow.", "r²SCAN+rVV10 can choose the wrong magnetic order, or give one to a crystal that really has none."], "caution": "Some of these results are doubtful; see the notes after them.", "structure": {"cell": {"a": 3.612, "c": 12.022}, "sites": [["Ni", "1a", 0, 0, 0], ["Ga", "2d", "1/3", "2/3", 0.2818], ["S", "2d", "1/3", "2/3", 0.0991], ["S", "2d", "1/3", "2/3", 0.6327]], "relaxed_in": "r²SCAN+rVV10", "starting_structure": "a calculated one from the Materials Project"}, "values": {"electronic_permittivity": null, "refractive_index": null, "principal_refractive_indices": null, "birefringence": null, "reflectance_below_the_gap": null, "electronic_polarisability_Å3_per_formula_unit": null, "electronic_permittivity_tensor": null, "born_charges_e": null}, "ground_state": {"method": "r²SCAN+rVV10", "program": "dft", "energy_above_hull_meV_per_atom": 0, "magnetic_order": "antiferromagnetic"}, "notes_on_the_results": {"notes": ["The numbers that follow are only as calculated, and are too unsure to count as results. The response to a field didn't converge with the k-points of our usual mesh, and a run on a finer one gave no result.", "Electronic permittivity ε∞, with the ions held: 6.06 in the plane of a and b and 5.24 along c, with a mean of 5.79. Well below the gap and above the vibrations, the mean gives a refractive index of 2.406, and the birefringence is 0.173, with the lower index for a field along c.", "Born charges in e, as means over directions: Ni +1.50 (principal values +0.81, +1.84 and +1.84), Ga +2.50 (principal values +2.13, +2.68 and +2.68), S1 −1.33, S2 −1.92 (principal values −2.33, −2.33 and −1.08).", "Where the gap without exact exchange is narrow or closed, as it is here, HSE06's electronic permittivity can be far off.", "The remaining notes are on the crystal's structure and ground state.", "Learned potentials relaxed some other structures of this formula and put them higher, and DFT didn't calculate them, so one may still be lower.", "In rougher runs, whose k-points may differ, another magnetic order has nearly the lowest one's energy, and a gap in r²SCAN+rVV10 that is about 0.4 eV wider.", "In its magnetic order, a distortion shifts atoms by up to 0.02 Å, which is averaged out in the structure that is given."]}, "run_times": {"this_property": ["HSE06 single point (28 atoms, 20 k-points, spin-polarised): 88 s on 16 vCPUs (AMD EPYC).", "HSE06 DFPT permittivity and Born charges with their ground state (28 atoms, 20 k-points, spin-polarised): 2.6 h on 32 vCPUs (AMD EPYC).", "PBEsol+U single point (28 atoms, 16 k-points, spin-polarised): 33 s on 4 vCPUs (AMD EPYC).", "PBEsol+U single point (28 atoms, 84 k-points, spin-polarised): 32 s on 16 vCPUs (Intel Xeon).", "PBEsol+U single point with band energies, 2 runs (28 atoms, 84 k-points, spin-polarised): 41 s (bands at 37 k-points) and 63 s (bands at 65 k-points) on 16 vCPUs (Intel Xeon).", "HSE06 DFPT permittivity and Born charges with their ground state, unfinished (28 atoms, 72 k-points, spin-polarised): 18 h on 32 vCPUs (AMD EPYC).", "Together these used 671 vCPU-hours."]}}